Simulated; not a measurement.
{"fragment": "Mo(CO)6", "formula": "MoC6O6", "covered_by": "NH*, 8 in the cell, or 4.6 a nm²", "face": "Mo(110)", "about": "Part of a network of reactions for the thermal atomic layer deposition of Mo on itself. The slab was cut from the crystal at rev-vdW-DF2's lattice (a = 3.149 Å), and is 6.7 Å thick, with its lowest 50% of atoms held. In rev-vdW-DF2's tests of this slab with Cl, CO and an adatom, a finer k-mesh than the energies' moved an energy of adsorption by up to 0.03 eV (1.5%), a wider cell (where the site was the same) by 0.02 eV (0.8%), and more held layers by 0.02 eV (0.9%), where the percentages are of those energies' mean size. ", "method": "Plane-wave PAW DFT in our DFT code. rev-vdW-DF2 made the structures and vibrations, from starts that learned potentials proposed, and r²SCAN+rVV10, optB88-vdW and RPBE are single points on those structures. optB88-vdW is close kin to rev-vdW-DF2, so their agreement shows little. RPBE has no dispersion, so it binds large fragments too weakly, to the slab and to each other. A star marks what is adsorbed. Energies are electronic, with no zero-point energy unless they say so. PET-MAD ran with D3 dispersion. The slab is Mo100, with its lowest 50 atoms held, in a cell of 1.75 nm² by 25 Å, with a dipole correction. Its k-mesh is 2×2 shifted for structures and 3×3 for energies, which are extrapolated from a Gaussian smearing of 0.2 eV. Each energy had a search for lower electronic states. rev-vdW-DF2's also tested for a magnet, and the other methods have spin only where it found one. In a bond or a structure the slab's atoms are marked (s) and the layer's (l), and z is from the slab's highest atom under the layer alone. Atoms count as bonded within 1.22 times the sum of their covalent radii plus 0.1 Å, and hollows of different stacking aren't told apart. Wavenumbers are with the slab held still, so by the reduced mass the stretch of a bond to one of its atoms is too low, by up to about half where that atom is much the lighter. The layer is held still too, so the stretch of a heavy atom's bond to one of its light atoms can be several times too low. The layer's copies are spectators, and whatever the equation names is added to them. Every structure has that same count, which stay whole on the slab but are arranged anew, and its energy is taken against the layer alone, as its own search arranged it, which needn't be the lowest way. What is added can squeeze the spectators into the rest of a small cell, which can cost more than on a wide face at this coverage. Only a metal atom that is added, bare or in a complex, may bond to spectators, and not if one of its ligands is their like. Any other bond to one counts as another species, and so as another step. Whether such a layer would form, or last at a process's temperature, isn't tested here.", "the_layer_alone_in_rev-vdW-DF2": {"copies_by_their_bonds": {"N to 3 Mo": 6, "N to 4 Mo": 2}}, "known_errors": ["Against 9 binding energies of H, O and small molecules on Ru, Rh and Ir, derived from measurements, the mean absolute error was 0.33 eV (29% of the mean size) in rev-vdW-DF2, 0.49 (43%) in r²SCAN+rVV10, 0.33 (29%) in optB88-vdW and 0.29 (25%) in RPBE. In rev-vdW-DF2, all of them were too strong. RPBE's error is mostly that of NH₃ and two alkanes, which it binds too weakly or not at all. In rev-vdW-DF2, 7 differences between them of over 0.2 eV (0.61 on average) were 25% off, and 100% had the right sign. So rev-vdW-DF2 missed our pass mark (0.2 eV and 25%, with differences under 50% off and 85% right in sign). Trends between faces are barely tested. No measured case had a halogen, a precursor or a large ligand, or was on Mo or a compound.", "In all 26 whole reactions that were checked against tabulated enthalpies (of metal halides, carbonyls and RuO₄), all four methods put the way from the gaseous precursor to the film too far uphill, by a mean 1.6 to 1.9 eV a molecule (47% to 57% of the mean size). Their spread doesn't show this error, and how it's shared among the steps is unknown.", "That check is of clean faces. Among spectators only two values were checked, water's binding among O on Ru and CO's barrier to burning among O on Rh (with 0.44 of a layer, against the measured 0.5), and the mean absolute error was 0.18 eV (20% of the mean size) in rev-vdW-DF2, 0.33 (37%) in r²SCAN+rVV10, 0.18 (21%) in optB88-vdW and 0.27 (30%) in RPBE. These are too few for a pass.", "A lower arrangement may exist. A fragment that is no step's reactant has seldom had such a start.", "Of 161 random states and tops on covered faces, a search twice as long from another seed found one lower by over 0.1 eV for 29 (18%), by 1.12 eV at most, and only a higher one for 25. It found one for 1 of the 2 that had none.", "In 14 random cases with no spin in the narrower cells, VASP's r²SCAN+rVV10 gave the saddles' heights over their two ends within 0.008 eV of this program's on average (1.0% of their mean size), and 0.04 eV at worst."], "search": "The learned potential PET-MAD relaxed 56 starts, and then 32 changes to the lowest. The starts brought the free molecule down onto the layer or into a hole in it, or took its poses from the clean face, so a lower form may lie behind a barrier. Some were set aside, as it broke up (1 start). Another learned potential relaxed the lowest again. DFT relaxed 4 of the proposed structures.", "reaction": "Mo(CO)6(g) → Mo(CO)6*", "its_energy_eV": {"covered": {"rev-vdW-DF2": -4.55, "r²SCAN+rVV10": -4.98, "optB88-vdW": -4.27, "RPBE": -1.77, "range": "3.21 eV, 82% of their mean size (0.71 eV without RPBE)", "signs": "agree"}, "clean": {"rev-vdW-DF2": -4.69, "r²SCAN+rVV10": -5.26, "optB88-vdW": -4.4, "RPBE": -2.05}}, "rise_from_the_clean_face_eV": {"rev-vdW-DF2": 0.14, "r²SCAN+rVV10": 0.28, "optB88-vdW": 0.13, "RPBE": 0.29, "range": "0.16 eV, 76% of their mean size (0.15 eV without RPBE)", "signs": "agree"}, "entrance": "PET-MAD pressed the molecule through the layer onto the slab and lifted it off in several ways, and DFT relaxed only the highest point of the lowest one or two, with the height of its centre held and springs that keep its bonds from stretching far, which can raise it. A point whose layer then moved by over 0.8 Å is passed over, so the easiest way in may be lower. It lay 4.6 Å from the slab, and at -0.30 eV against the free molecule in rev-vdW-DF2. So no clear barrier over the gas was seen, but the potential may hide one further in. The layer moved by up to 0.4 Å in that relaxation, so a point further in may lie higher.", "in_rev-vdW-DF2": {"bonded": "Mo to 3 Mo; C to 3 Mo (×3); O to 2 Mo (×2); O to 1 Mo", "bonded_on_the_clean_face": "Mo to 4 Mo; C to 3 Mo (×3); O to 1 Mo; O to 2 Mo; O to 3 Mo", "bonds_to_the_slab_Å": {"Mo1–Mo(s)": [2.89, 2.96, 2.97], "C4–Mo(s)": [2.16, 2.2, 2.3], "O5–Mo(s)": [2.12, 2.27], "C6–Mo(s)": [2.15, 2.22, 2.24], "O7–Mo(s)": [2.11, 2.29], "C8–Mo(s)": [2.17, 2.27, 2.33], "O9–Mo(s)": [2.1]}, "own_bonds_Å": {"Mo1–C2": 2.03, "C2–O3": 1.16, "Mo1–C4": 2.17, "C4–O5": 1.36, "Mo1–C6": 2.2, "C6–O7": 1.37, "Mo1–C8": 2.15, "C8–O9": 1.29, "Mo1–C10": 2.04, "C10–O11": 1.15, "Mo1–C12": 2.03, "C12–O13": 1.16}, "bader_charge_e": -3.31, "bader_charges_e": {"Mo1": 1.33, "C2": 0.84, "O3": -1.12, "C4": -0.28, "O5": -1.06, "C6": -0.28, "O7": -1.06, "C8": -0.09, "O9": -1.07, "C10": 0.86, "O11": -1.12, "C12": 0.85, "O13": -1.12}, "work_function_eV": {"the_layer_alone": 3.69, "with_it": 4.37}, "wavenumbers_cm-1": "24 47 54 64 66 76 115 127 158 159 238 242 252 286 315 338 370 374 388 393 402 406 409 417 447 457 471 486 490 532 537 545 556 1008 1028 1222 1930 1948 1985", "to_the_nearest_spectators_Å": ["C2–H(l) 2.45", "C12–H(l) 2.67", "O9–N(l) 3.65"], "structure_Å": "Mo1 0.00 0.00 2.46; C2 1.26 -1.05 3.67; O3 1.93 -1.65 4.39; C4 1.70 0.69 1.31; O5 3.01 0.79 1.64; C6 -0.17 -1.87 1.32; O7 0.17 -3.15 1.65; C8 -1.58 1.12 1.52; O9 -2.61 1.75 1.99; C10 0.40 1.64 3.60; O11 0.66 2.58 4.22; C12 -1.48 -0.58 3.73; O13 -2.34 -0.91 4.43; Mo(s) -1.75 -0.79 0.20; Mo(s) 1.09 -0.85 -0.08; Mo(s) 0.06 1.78 0.10; Mo(s) 2.79 1.94 -0.13; Mo(s) 3.84 -0.55 0.01; Mo(s) -0.90 -3.40 -0.15; Mo(s) 1.72 -3.55 0.02; Mo(s) -2.80 1.90 -0.09; H(l) 2.79 -2.06 2.04; H(l) -3.38 -1.76 2.28; N(l) -2.07 5.26 1.15"}, "run_times": ["a search for a fragment's layers with the learned potential PET-MAD (158 atoms): 1,638 s on 16 vCPUs (AMD EPYC).", "anneals by molecular dynamics, and relaxations with a learned potential, and not DFT (116 atoms): 90 s on one shared H100.", "relaxations with a learned potential, and not DFT, 2 runs (116 to 129 atoms): 1 s each on one shared H100.", "rev-vdW-DF2 relaxation of a slab in our DFT code, 8 runs (116 to 129 atoms): 128 to 880 s each on 16 vCPUs (AMD EPYC).", "rev-vdW-DF2 single point on a slab in our DFT code, with a search for lower electronic states, 4 runs (116 atoms): 83 to 622 s each on 16 vCPUs (AMD EPYC, Intel Xeon).", "a search for a fragment's poses with the learned potential PET-MAD (113 atoms): 598 s on 16 vCPUs (AMD EPYC).", "a search for a fragment's poses among spectators with the learned potential PET-MAD, 2 runs (129 atoms): 1,412 to 1,846 s each on 16 vCPUs (AMD EPYC).", "r²SCAN+rVV10 single point on a slab in our DFT code, with a search for lower electronic states, 4 runs (116 to 129 atoms): 386 to 634 s each on 16 vCPUs (AMD EPYC).", "optB88-vdW single point on a slab in our DFT code, with a search for lower electronic states, 4 runs (116 to 129 atoms): 137 to 208 s each on 16 vCPUs (AMD EPYC).", "RPBE single point on a slab in our DFT code, with a search for lower electronic states, 4 runs (116 to 129 atoms): 105 to 231 s each on 16 vCPUs (AMD EPYC).", "a run of our DFT code that needed more memory, 3 runs (116 to 129 atoms): 348 to 414 s each on 16 vCPUs (AMD EPYC).", "rev-vdW-DF2 single point on a slab in our DFT code, with a search for lower electronic states, 3 runs (116 to 129 atoms): 270 to 357 s each on 32 vCPUs (AMD EPYC).", "rev-vdW-DF2 force constants of an adsorbate by finite differences in our DFT code, 3 runs (129 atoms): 1,470 to 1,726 s each on 16 vCPUs (AMD EPYC).", "rev-vdW-DF2 relaxation with a molecule's height held in our DFT code, with the learned potential PET-MAD choosing the steps, 2 runs (129 atoms): 475 to 1,120 s each on 16 vCPUs (AMD EPYC)."]}